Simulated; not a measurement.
{"formula": "Sc5MgAu4", "space_group": "P4/mmm", "property": "optical response and colour of a metal", "method": {"name": "r²SCAN", "program": "dft", "known_error": "In our tests on 21 metals, its reflectance near 633 nm missed the measured one by 4 percentage points in the median, but by 19 to 28 in copper, TiN and AuAl₂, and in an earlier test by 38 in VN."}, "notes": ["The spectrum is that of independent particles, without local fields or spin–orbit coupling. The free electrons' damping isn't calculated, but taken as 0.1 eV. The transitions between bands are smeared by 0.1 eV, and their lifetimes, which would smooth peaks and dips, are left out.", "A reflectance is a flat surface's at normal incidence, and the colour is that of its mirror reflection in daylight. They and ε are means over polarisations. The film is free-standing and has that mean ε, and the sunlight is AM1.5G. The sphere is far smaller than the wavelength, and a value for a range is a mean over photon energy.", "r²SCAN puts the filled d bands of Au too high, so any transitions from them begin too low, in a true metal by some tenths of an eV.", "The lowest plasmon is taken as the first energy at which ε₁ rises through zero with an ε₂ under 2, or under 5 if that zero is sharp. The strongest peak of energy loss can lie far higher. Over 8 eV ε₁ often grazes zero, so the plasmon can be many eV wide, and another zero could have counted. Its energy hasn't been tested against measurement."], "structure": {"cell": {"a": 3.432, "c": 17.04}, "sites": [["Sc", "1a", 0, 0, 0], ["Sc", "2g", 0, 0, 0.1944], ["Sc", "2g", 0, 0, 0.3869], ["Mg", "1d", 0.5, 0.5, 0.5], ["Au", "2h", 0.5, 0.5, 0.0987], ["Au", "2h", 0.5, 0.5, 0.2971]], "relaxed_in": "r²SCAN", "starting_structure": "a calculated one from the Alexandria database"}, "values": {"unscreened_plasma_energy_of_free_electrons_eV": 4.68, "least_unscreened_plasma_energy_over_polarisations_eV": 3.73, "polarisation_of_plasmon_and_onset": "across c", "lowest_plasmon_eV": 12.08, "interband_onset_eV": null, "reflectance_percent": {"450 nm": 33, "550 nm": 41, "633 nm": 50, "650 nm": 52}, "permittivity_at_633_nm": {"ε1": -3.6, "ε2": 8.7}, "interband_ε2": {"0.5 eV": 68, "0.75 eV": 33, "1 eV": 16, "1.25 eV": 12, "1.5 eV": 11, "2 eV": 8.2, "3 eV": 6.9, "5 eV": 7.5}, "plasmonic_quality_−ε1/ε2_at_633_nm": 0.42, "colour_CIELAB": {"L*": 71, "a*": 5, "b*": 11, "C*": 12}, "sunlight_absorbed_by_an_opaque_piece_percent": 42, "daylight_through_a_10_nm_film_percent": 48, "width_of_hyperbolic_range_eV": 0.0, "absorption_of_a_small_sphere_in_water_um2_per_um3": {"400 to 700 nm": 27, "700 to 1350 nm": 8.8}, "mean_interband_ε2_from_800_to_2500_nm": 24}, "ground_state": {"method": "r²SCAN", "program": "dft", "energy_above_hull_meV_per_atom": 63, "magnetic_order": "none"}, "notes_on_the_results": {"notes": ["The free electrons' plasma energy is 4.68 eV (5.1 across c and 3.7 along c). The plasmon is given for light polarised across c, where the crystal conducts best. That polarisation's ε₁ first rises through zero at 2.27 eV, but with an ε₂ of 7.0 that is too damped to count as a plasmon. The lowest zero that is sharp, or has little loss, is the plasmon at 12.08 eV.", "Up to 8 eV, the mean ε₂ of the transitions between bands has a local peak of 13 at 5.6 eV. For light polarised across c, the ε₂ of the transitions between bands is already over 1 at 0.3 eV, the lowest energy that is looked at, so no onset is given. A clear window, in which it stays under 1 just above the plasmon, is looked for only where the plasmon lies under 5 eV.", "At 633 nm, depending on the polarisation, it reflects 48% across c and 55% along c, a contrast of 7 points.", "Between 0.5 and 5 eV, a small sphere of it in water absorbs with its most prominent peak at 2.64 eV, where its cross-section for each volume is 30 μm² per μm³ and ε is −0.91 + 6.0i for the polarisation that absorbs most. The sphere's plasmon needs ε₁ near −3.5 and a small ε₂.", "From 2.28 eV to 2.72 eV, ε₁ is negative for one polarisation and positive for another. But to count as hyperbolic it has to be larger in size than ε₂ in both, and no such range is 0.05 eV wide. Within that stretch it comes nearest at 2.58 eV, where ε is 1.6 + 7.4i across c and −1.4 + 6.5i along c."]}, "run_times": {"this_property": ["r²SCAN single point with independent-particle optics (10 atoms, 324 k-points, 162-point k-mesh for the optics, 158 bands, k·p interpolation between the k-points): 89 s on 4 vCPUs (AMD EPYC)."]}}